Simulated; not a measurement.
{"material": "amorphous Hf₄₂Nb₁₈Ta₁₀Te₃₀ oxide", "family": "optical oxide films and glasses", "design": {"base": "Hf", "second": "Nb", "second_percent": 18, "third": "Te", "third_percent": 30, "fourth": "Ta", "fourth_percent": 10}, "nominal_atomic_percent": {"Hf": 13.38, "Nb": 5.73, "O": 68.15, "Ta": 3.18, "Te": 9.55}, "method": "One cell of this glass, which learned potentials quenched from the melt and DFT then relaxed. One cell's values scatter about the glass's. Springs kept the hot anions from pairing. So fast a quench leaves more disorder than a real glass has, and the composition may really crystallise or unmix. VASP then calculated the cells in r²SCAN+rVV10 at one k-point, without spin. A cell counts as relaxed if no force is over 0.15 eV/Å. A learned potential proposes how the ions follow a strain or a field, and directions in which it slides are pinned. That can leave one cell's modulus a fifth too high. The moduli are Voigt's averages, an upper bound. Neighbours are counted within 1.32 times the cation's usual distance to its three nearest anions, and their means are over the cations. The mean bond length averages each kind of bond's median. The formation energy is from the elements' crystals and molecules, whose runs had their own cutoff and k-meshes, with no correction. The electrons' responses are plain r²SCAN's. The spectrum is of independent electrons on a finer mesh, with the empty bands raised by HSE06's shift. Tauc's line is fitted where α is 30,000 to 200,000 per cm, and no gap is given where it ends well below the cells' lowest transitions. The index is at 633 nm, from ε∞ in a finite field, with that spectrum's dispersion.", "check_against_measurements": {"summary": "Against measurements on dense films and bulk glasses of oxides and oxynitrides, this method's mean error, and its root-mean-square error in a change, were: density 1% low and 5% (45 cases); Young's modulus 18% low and 21% (29 cases); index 1% high and 3% (34 cases); dielectric constant κ 3% low and 37% (76 cases); Tauc gap 13% low and 23% (31 cases, and 1 with no value). Over amorphous materials of all sorts, they were 1% high and 2% for 50 bond lengths, and 1% high and 13% for 53 coordination numbers. No formation energy or thermal conductivity was compared.", "properties": {"density": {"bar": "met", "least_change_taken_as_resolved": "12%"}, "Young's modulus": {"bar": "missed, with an error in a change of 21% (23% among films), against a bar of 11% and 64% for predicting no change", "least_change_taken_as_resolved": "26%"}, "refractive index": {"bar": "missed, with an error in a change of 4.1% among films, against a bar of 3.5% and 19% for predicting no change", "least_change_taken_as_resolved": "7%"}, "dielectric constant κ": {"bar": "missed, with an error in a change of 37% (45% among films), against a bar of 15% and 90% for predicting no change", "least_change_taken_as_resolved": "57%"}, "Tauc gap": {"bar": "missed, with an error in a change of 23%, against a bar of 9% and 39% for predicting no change", "least_change_taken_as_resolved": "26%"}, "mean bond length": {"bar": "missed, with an error in a change of 2.7% among films, against a bar of 2% and 22% for predicting no change", "least_change_taken_as_resolved": "4%"}, "mean coordination number": {"bar": "missed, with an error in a change of 13% (15% among films), against a bar of 10% and 69% for predicting no change", "least_change_taken_as_resolved": "17%"}}}, "atoms_in_the_cell": {"Hf": 13, "Nb": 5, "O": 66, "Ta": 3, "Te": 10}, "density_g_per_cm3": 6.776, "youngs_modulus_gpa": 76.553, "mean_coordination": 5.419, "mean_bond_length_angstrom": 2.034, "formation_energy_ev_per_atom": -2.686, "static_dielectric_constant": 18.612, "refractive_index": 2.105, "tauc_gap_ev": 3.906, "bulk_modulus_gpa": 49.335, "shear_modulus_gpa": 30.834, "electronic_dielectric_constant": 4.239, "hse06_gap_between_levels_at_gamma_ev": 4.011, "failures": [], "structure_from_the_learned_potential": {"cubic_cell_side_angstrom": 11.19, "positions_angstrom": {"Hf": [[6.159, 2.938, 2.159], [3.799, 6.203, 2.027], [4.291, 1.497, 10.852], [8.54, 5.83, 0.755], [5.921, 8.19, 9.831], [0.538, 4.815, 2.243], [3.929, 9.133, 4.469], [6.485, 8.327, 6.269], [9.155, 2.228, 3.735], [1.527, 6.9, 4.733], [2.238, 5.021, 10.358], [9.54, 9.497, 4.97], [9.477, 9.276, 10.756]], "Nb": [[4.215, 6.108, 7.011], [1.243, 10.764, 5.442], [3.822, 0.644, 2.646], [3.442, 3.535, 4.061], [5.798, 4.821, 10.641]], "O": [[2.081, 5.734, 1.12], [0.057, 9.721, 3.692], [6.881, 0.924, 6.821], [1.766, 9.511, 9.011], [0.475, 1.235, 4.958], [6.385, 6.263, 6.58], [5.197, 10.259, 5.729], [10.828, 7.661, 5.332], [2.244, 5.078, 3.634], [0.707, 3.931, 0.313], [9.547, 2.772, 5.676], [7.367, 6.598, 2.244], [10.845, 2.092, 8.607], [0.401, 6.875, 2.815], [10.424, 8.319, 9.218], [3.158, 0.651, 9.272], [8.656, 5.405, 5.023], [8.549, 7.892, 6.073], [6.898, 3.623, 6.51], [4.969, 3.277, 0.397], [9.033, 10.769, 0.979], [0.019, 9.399, 0.791], [4.165, 5.679, 11.054], [6.891, 6.385, 10.564], [3.152, 7.507, 3.446], [8.892, 0.383, 4.322], [4.893, 2.126, 3.739], [5.457, 1.15, 1.438], [11.078, 3.29, 3.606], [2.563, 3.042, 5.587], [7.616, 9.936, 5.564], [3.026, 2.99, 10.023], [2.243, 0.056, 6.863], [9.945, 2.063, 0.026], [9.541, 7.578, 0.796], [0.115, 5.284, 5.324], [2.428, 6.36, 6.43], [4.797, 4.599, 2.752], [4.443, 9.563, 10.001], [3.067, 0.482, 0.996], [10.845, 10.192, 6.364], [4.495, 2.365, 7.419], [8.246, 2.249, 8.68], [4.55, 4.76, 5.595], [4.448, 7.882, 6.135], [5.073, 7.666, 1.384], [6.082, 4.088, 8.997], [7.117, 4.269, 0.818], [5.93, 8.069, 4.083], [4.845, 10.238, 2.954], [9.387, 4.809, 10.239], [6.547, 8.844, 8.126], [4.753, 6.831, 8.661], [2.754, 10.925, 4.034], [3.324, 4.697, 8.273], [9.822, 4.894, 1.898], [8.994, 8.648, 3.186], [7.517, 8.97, 10.729], [7.41, 3.18, 3.853], [1.648, 6.861, 9.784], [5.805, 1.405, 9.537], [0.804, 4.34, 9.021], [2.045, 8.848, 5.348], [8.067, 1.939, 1.91], [9.327, 11.04, 9.517], [2.598, 2.419, 2.855]], "Ta": [[10.692, 8.506, 2.309], [10.649, 3.503, 10.083], [6.358, 2.427, 8.002]], "Te": [[0.873, 7.906, 8.446], [9.468, 0.961, 7.979], [6.645, 8.333, 2.315], [2.772, 2.838, 8.048], [9.762, 6.326, 6.239], [3.505, 10.214, 8.426], [8.323, 1.09, 0.183], [6.683, 4.91, 5.151], [6.602, 0.265, 5.078], [0.253, 3.144, 5.566]]}}, "structure_relaxed_by_dft": {"cubic_cell_side_angstrom": 11.152, "positions_angstrom": {"Hf": [[6.123, 2.931, 2.138], [3.775, 6.199, 2.013], [4.278, 1.474, 10.803], [8.518, 5.8, 0.758], [5.896, 8.177, 9.845], [0.55, 4.77, 2.241], [3.915, 9.114, 4.457], [6.456, 8.314, 6.268], [9.13, 2.268, 3.73], [1.519, 6.879, 4.721], [2.218, 4.985, 10.318], [9.513, 9.423, 4.988], [9.474, 9.255, 10.705]], "Nb": [[4.203, 6.085, 6.993], [1.233, 10.719, 5.433], [3.791, 0.643, 2.619], [3.423, 3.535, 4.044], [5.772, 4.82, 10.589]], "O": [[2.061, 5.706, 1.111], [0.067, 9.679, 3.7], [6.892, 0.925, 6.776], [1.824, 9.447, 8.989], [0.433, 1.234, 4.988], [6.349, 6.24, 6.561], [5.214, 10.222, 5.692], [10.784, 7.627, 5.342], [2.245, 5.096, 3.614], [0.705, 3.883, 0.309], [9.491, 2.796, 5.669], [7.341, 6.578, 2.25], [10.837, 2.043, 8.584], [0.39, 6.839, 2.81], [10.434, 8.298, 9.177], [3.156, 0.651, 9.213], [8.614, 5.406, 4.991], [8.523, 7.847, 6.089], [6.857, 3.618, 6.454], [4.971, 3.253, 0.376], [9.021, 10.723, 0.996], [0.041, 9.364, 0.772], [4.14, 5.658, 11.02], [6.885, 6.368, 10.537], [3.141, 7.495, 3.436], [8.817, 0.42, 4.333], [4.853, 2.112, 3.712], [5.433, 1.128, 1.421], [11.059, 3.276, 3.629], [2.5, 3.038, 5.553], [7.608, 9.902, 5.56], [3.02, 2.974, 9.984], [2.262, 0.042, 6.836], [9.879, 2.051, 0.038], [9.506, 7.559, 0.799], [0.106, 5.273, 5.297], [2.411, 6.332, 6.424], [4.775, 4.593, 2.721], [4.437, 9.589, 10.009], [3.018, 0.502, 0.971], [10.811, 10.136, 6.377], [4.48, 2.343, 7.372], [8.248, 2.258, 8.631], [4.518, 4.728, 5.557], [4.42, 7.867, 6.137], [5.084, 7.64, 1.35], [6.081, 4.084, 8.941], [7.091, 4.264, 0.812], [5.907, 8.048, 4.069], [4.782, 10.18, 2.895], [9.346, 4.802, 10.197], [6.485, 8.837, 8.124], [4.736, 6.805, 8.658], [2.743, 10.919, 4.041], [3.315, 4.653, 8.246], [9.789, 4.83, 1.897], [8.957, 8.609, 3.196], [7.504, 8.953, 10.703], [7.371, 3.207, 3.831], [1.641, 6.835, 9.748], [5.805, 1.392, 9.485], [0.782, 4.324, 8.973], [2.038, 8.817, 5.342], [8.018, 1.915, 1.916], [9.298, 10.994, 9.466], [2.567, 2.465, 2.801]], "Ta": [[10.658, 8.477, 2.293], [10.597, 3.478, 10.045], [6.343, 2.424, 7.958]], "Te": [[0.909, 7.878, 8.399], [9.448, 0.953, 7.94], [6.639, 8.311, 2.313], [2.76, 2.803, 8.014], [9.721, 6.273, 6.227], [3.533, 10.177, 8.398], [8.28, 1.063, 0.208], [6.655, 4.908, 5.106], [6.627, 0.269, 5.041], [0.239, 3.125, 5.588]]}}, "run_times": ["melt and quench on the learned potential PET-MAD-S 1.6 (with VASP's single points, to correct its pressure), 6 runs (97 to 101 atoms): 8,098 to 9,956 s each on 4 vCPUs (AMD EPYC).", "r²SCAN+rVV10 relaxation in VASP, 6 runs (97 to 101 atoms): 423 to 1,743 s each on 16 vCPUs (AMD EPYC, Intel Xeon).", "r²SCAN response to a field in VASP, 4 runs (97 to 101 atoms): 1,407 to 5,692 s each on 16 vCPUs (AMD EPYC, Intel Xeon).", "r²SCAN+rVV10 force constants in VASP, 4 runs (97 to 101 atoms): 515 to 1,078 s each on 16 vCPUs (AMD EPYC, Intel Xeon).", "r²SCAN+rVV10 elastic constants in VASP, 6 runs (97 to 101 atoms): 918 to 1,544 s each on 16 vCPUs (AMD EPYC, Intel Xeon).", "HSE06 levels in VASP, 4 runs (97 to 101 atoms): 166 to 407 s each on 16 vCPUs (AMD EPYC, Intel Xeon).", "r²SCAN optical spectrum in VASP, 4 runs (97 to 101 atoms): 584 to 1,016 s each on 16 vCPUs (AMD EPYC, Intel Xeon)."]}